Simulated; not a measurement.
{"formula": "In3Sb", "space_group": "Pmmm", "property": "Mössbauer parameters", "of": {"nucleus": "121Sb"}, "method": {"name": "r²SCAN+rVV10", "program": "dft", "known_error": "In our tests its isomer shifts missed 16 measured ones by 0.5 mm/s on average, and its quadrupole couplings missed 83 measured ones of various elements, three of them Sb's, by 10% in the median."}, "notes": ["The parameters are for atoms at rest. Velocities are for the γ ray of 37.13 keV. The coupling is eQVzz, for the ground level's tabulated quadrupole moment Q of −543 mb (Stone, IAEA, INDC(NDS)-0833, 2021).", "The isomer shift is against InSb, from the density at the nucleus by a straight line that is fitted to the measured shifts of 16 sites. In our tests that line put InSb itself at +0.47 mm/s, and not at zero. How well it ranks similar crystals hasn't been tested.", "Spin–orbit coupling is left out, which can move the gradients at and beside In and Sb. In our tests it moved some heavy elements' by next to nothing, and Bi's in Bi₂Se₃ by over half."], "caution": "The crystal's structure or ground state is in some doubt; see the notes after the results.", "structure": {"cell": {"a": 3.371, "b": 4.001, "c": 7.891}, "sites": [["In", "1a", 0, 0, 0], ["In", "2t", 0.5, 0.5, 0.2561], ["Sb", "1c", 0, 0, 0.5]], "relaxed_in": "r²SCAN+rVV10", "starting_structure": "a calculated one from the Alexandria database"}, "values": {"sites": {"Sb": {"isomer_shift_mm_per_s": -2.88, "quadrupole_coupling_mm_per_s": -6.7, "Vzz_1e21_V_per_m2": 15.3, "asymmetry": 0.19, "Vzz_axis": "along a (towards a neighbouring Sb)"}}}, "ground_state": {"method": "r²SCAN+rVV10", "program": "dft", "energy_above_hull_meV_per_atom": 145, "magnetic_order": "none"}, "notes_on_the_results": {"notes": ["By Löwdin's projections, Sb's valence shell holds 1.71 s and 3.17 p electrons, of which the p orbital along the axis of Vzz holds 0.97 electrons, and the two across it 1.10 each on average. These counts move charge from anions to cations, so they compare only between sites with like neighbours, and to about 0.03 electron. In our tests an imbalance of under 0.2 electron followed the gradient poorly. In a few test crystals an s electron was worth about −19 mm/s of shift, and a p electron +1.", "The remaining notes are on the crystal's structure and ground state.", "The crystal's relaxation moved far from the starting structure."]}, "run_times": {"this_property": ["r²SCAN+rVV10 single point with electric field gradients, 2 runs (4 atoms): 25 s (3,780 k-points) and 67 s (9,200 k-points) on 16 vCPUs (Intel Xeon).", "r²SCAN+rVV10 single point (4 atoms, 1,960 k-points): 18 s on 16 vCPUs (Intel Xeon).", "Together these used 29 vCPU-minutes."]}}